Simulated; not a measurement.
{"formula": "NH4Cu(HSeO3)2Cl", "space_group": "Pnma", "property": "altermagnetism and spin splitting", "method": {"name": "r²SCAN+U (U = 3 eV on Cu)", "program": "dft", "known_error": "Its classing of a given order agreed with a second analysis for all 137 antiferromagnets in our tests, and r²SCAN overstated the largest splitting by 40% in the one metal that we set against photoemission (Yang et al., arXiv:2405.12575)."}, "notes": ["These values belong to the calculated collinear order, which may well not be the real one, and another order would have others.", "The remaining notes are on the crystal's structure and ground state.", "In our tests on ten oxides and oxychlorides of divalent Cu, the gap in r²SCAN with a U missed measured ones by 0.4 eV on average, and was from 1.0 too narrow to 0.4 too wide.", "r²SCAN+U can choose the wrong magnetic order, or give one to a crystal that really has none."], "caution": "Some of these results are doubtful; see the notes after them.", "values": {"is_altermagnet": true, "largest_spin_moment_within_a_sphere_μB": 0.72, "wave_type": "d", "mean_splitting_in_the_top_1_eV_of_filled_states_eV": 0.007, "mean_splitting_in_the_bottom_1_eV_of_empty_states_eV": 0.001, "largest_splitting_in_those_filled_states_eV": 0.056, "is_clearly_below_other_sorts_of_order": false, "best_other_order_less_best_altermagnet_meV_per_magnetic_atom": 0.0}, "structure": {"cell": {"a": 8.967, "b": 12.081, "c": 7.277}, "sites": [["N", "4c", 0.1747, 0.25, 0.3501], ["H", "4c", 0.0795, 0.25, 0.428], ["H", "4c", 0.1424, 0.25, 0.2133], ["H", "8d", 0.0548, 0.5752, 0.6079], ["H", "8d", 0.2357, 0.1799, 0.3775], ["Cu", "4a", 0, 0, 0], ["Se", "8d", 0.192, 0.5763, 0.3407], ["Cl", "4c", 0.0235, 0.25, 0.952], ["O", "8d", 0.045, 0.5005, 0.2619], ["O", "8d", 0.1089, 0.634, 0.536], ["O", "8d", 0.209, 0.5276, 0.9399]], "relaxed_in": "r²SCAN+U (U = 3 eV on Cu)", "starting_structure": "a calculated one from the Materials Project"}, "ground_state": {"method": "r²SCAN+U", "program": "dft", "energy_above_hull_meV_per_atom": 45, "magnetic_order": "antiferromagnetic"}, "notes_on_the_results": {"notes": ["In the calculated order, spins are opposed in all of the Cu–Cu pairs at 5.77 Å and in all at 6.04 Å. The real crystal's pattern can be another.", "It is an altermagnet, of d-wave type. No translation or inversion takes one spin's atoms to the other's, but a twofold screw rotation does. So the two spins' bands are split, with a sign that changes across two surfaces through Γ. Of the orders that were searched, the best that isn't an altermagnet lies within 0.5 meV per Cu of it, which is too close to rank. That compares the best order of each sort on the structure and k-points of the search's rougher runs, and so leaves out what each gains by relaxing. An order that alternates from cell to cell is no altermagnet. For each of the 7 distinct ways to double the cell, the one that is most like this order was also run, with no atom moved from this order's own relaxed structure. The lowest of those, which alternates across the (010) planes, lies within 0.5 meV per Cu of it, which is too close to rank. The energy that is given for the best other order counts the lowest of the doubled cells too.", "The splittings leave out spin–orbit coupling, and are between each band and the same band of the other spin at its k-point. A mean splitting is over a mesh of 251 k-points that is skewed to keep off the planes where symmetry allows no splitting. The largest splitting found in the top 1 eV of the filled states is 0.056 eV, between −0.42 and −0.37 eV from the valence top, at a point near k = (0.5, 0.33, 0.33). Bands are paired in order of energy, which understates a splitting where they cross. Here k is in the reciprocal axes of the conventional cell."]}, "run_times": {"this_property": ["r²SCAN+U single point with band energies (68 atoms, 48 k-points, bands at 125 k-points, spin-polarised): 3.2 min on 16 vCPUs (Intel Xeon).", "r²SCAN+U single point, 8 runs (spin-polarised): from 73 s to 3.2 min (both of those: 136 atoms, 16 k-points) on 16 vCPUs (Intel Xeon), summing to 19 min.", "Together these used 5.9 vCPU-hours."]}}